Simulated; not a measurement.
{"formula": "MnIr", "space_group": "P4/mmm", "property": "dilute substitutional solute", "of": {"solute": "Ti"}, "method": {"name": "r²SCAN supercell, relaxed in a fixed cell and corrected for its strain", "program": "dft", "known_error": "In pure non-magnetic metals, plain r²SCAN missed 22 measured heats of solution by 0.13 eV on average and up to 0.5, 32 changes of volume by 0.6 Å³ and up to 3.8, with transition metals' the worst, and 18 bindings with a vacancy by 0.07 eV and up to 0.2, and all three heats at saturation were 0.3 to 0.7 eV too high; no compound was checked; no magnet was checked in this functional."}, "notes": ["One atom of Ti took the place of one of Mn or Ir in an antiferromagnetic supercell of 64 atoms that repeats every 10.6 Å, and the atoms were relaxed in the fixed cell. Each of two unlike sites was calculated.", "No site between the atoms was calculated. Each relaxation kept its starting symmetry, so a lower form with less would have been missed. Zero-point motion and the entropy of vibrations are left out.", "The values leave out spin–orbit coupling.", "The remaining notes are on the crystal's structure and ground state.", "r²SCAN can give a metal moments that are too large, or that the real one lacks, and can choose the wrong order.", "r²SCAN's large moments on Mn made several metals' volumes over 5% too large in our tests."], "structure": {"cell": {"a": 2.739, "c": 3.613}, "sites": [["Mn", "1a", 0, 0, 0], ["Ir", "1d", 0.5, 0.5, 0.5]], "relaxed_in": "r²SCAN", "starting_structure": "a measured one from the Crystallography Open Database"}, "values": {"replaces": "Mn", "heat_of_solution_from_its_element_eV": -1.91, "chemical_potential_of_the_replaced_atom_for_that_heat_from_its_element_eV": -0.91, "heat_of_solution_at_saturation_eV": 0.22, "change_of_volume_Å3_per_solute_atom": 3.7, "solute_moment_μB": 0.1}, "ground_state": {"method": "r²SCAN", "program": "dft", "energy_above_hull_meV_per_atom": 0, "magnetic_order": "antiferromagnetic"}, "notes_on_the_results": {"notes": ["Its heat of solution on Mn is −1.91 eV, counted from ω-Ti (space group P6/mmm, lower in r²SCAN than its usual form), so dissolving it gives off heat. That is for the growth of the host that favours the solute most, with a chemical potential, counted from the element at 0 K, of −0.91 eV for Mn, in equilibrium with solid MnIr₇ from Alexandria. It would be −0.54 eV on Ir, in the growth that favours each. At saturation the heat on Mn is 0.22 eV, with chemical potentials, counted from the elements at 0 K, of −1.69 eV for Ti and −0.46 eV for Mn, in equilibrium with solid TiMnIr₂ from the Materials Project. The higher that is, the less dissolves.", "Relaxing moves the nearest atoms: 8 Ir by under 0.01 Å on average; 4 Mn by 0.06 Å outwards on average. By the cell's stress and the host's bulk modulus, each atom of Ti would swell the crystal by 3.7 Å³, or 27% of a mean atom's volume. The Ti has a moment of 0.14 μB. A real solute's may fluctuate or be screened, which this calculation can't show, and its size and heat depend on it."]}, "run_times": {"this_property": ["Choice of a supercell: 3 s on 16 vCPUs (Intel Xeon).", "r²SCAN single point, 3 runs (4 atoms, 3,072 k-points, spin-polarised): 15 to 18 s each on 4 vCPUs (AMD EPYC), summing to 50 s.", "r²SCAN single point, 6 runs (64 atoms, spin-polarised): from 29 s (16 k-points) to 4.3 min (192 k-points) on 16 vCPUs (AMD EPYC), summing to 10 min.", "r²SCAN relaxation in a fixed cell, 4 runs (64 atoms, 16 k-points, spin-polarised): from 44 s (4 steps) to 93 s (5 steps) on 16 vCPUs (AMD EPYC), summing to 4.1 min.", "Together these used 3.8 vCPU-hours.", "Its runs, timed or not, include those on the perfect crystal, but not any shared ones behind its elements' energies and its competing phases."]}}